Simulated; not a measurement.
{"formula": "Pd2AgAl8", "space_group": "C2/m", "property": "plasma frequency and Fermi velocity", "method": {"name": "r²SCAN", "program": "The DFT code and BoltzTraP2 26.3.1", "known_error": "In our tests on 28 metals, its plasma frequencies missed the measured ones by 13% in the median and were mostly too high, most of all in the magnets Fe and FeSn, at 1.7 and 2.6 times the measured."}, "notes": ["BoltzTraP2 interpolated the bands from 2477 irreducible k-points. The sums over the Fermi surface are at 300 K, without spin–orbit coupling. The plasma frequency is Drude's, unscreened. All electrons are taken to have one mean free path λ, which isn't calculated. Correlations that make electrons heavier are left out."], "structure": {"cell": {"a": 7.009, "b": 14.138, "c": 4.82, "beta": 132.55}, "sites": [["Pd", "4g", 0, 0.3401, 0], ["Ag", "2a", 0, 0, 0], ["Al", "4h", 0, 0.102, 0.5], ["Al", "4i", 0.4499, 0, 0.7004], ["Al", "8j", 0.2475, 0.3181, 0.7516]], "relaxed_in": "r²SCAN", "starting_structure": "a calculated one from the Alexandria database"}, "values": {"plasma_frequency_eV": 5.16, "rms_fermi_velocity_1e5_m_per_s": 9.02, "resistivity_times_mean_free_path_1e-16_ohm_m2": 17.7, "lowest_plasma_frequency_eV": 4.86, "highest_plasma_frequency_eV": 5.49, "resistivity_times_mean_free_path_along_best_axis_1e-16_ohm_m2": 14.9, "resistivity_times_mean_free_path_along_worst_axis_1e-16_ohm_m2": 20.4}, "ground_state": {"method": "r²SCAN", "program": "dft", "energy_above_hull_meV_per_atom": 54, "magnetic_order": "none"}, "notes_on_the_results": {"notes": ["The plasma frequency is 5.49 eV along b, 5.11 at 18° from c and 4.86 at 18° from the normal to the bc plane, with a root mean square of 5.16. On their own k-mesh, these sums have 0.20 states per eV and atom at the Fermi level.", "The resistivity times λ is 14.9 × 10⁻¹⁶ Ω m² along b, 18.8 at 3° from [10−1] and 20.4 at 22° from the normal to the ab plane, with a harmonic mean of 17.7."]}, "run_times": {"this_property": ["r²SCAN single point with band energies, 8 runs (11 atoms, 240 k-points): from 8 s (bands at 128 k-points) to 21 s (bands at 906 k-points) on 16 vCPUs (AMD EPYC), summing to 1.7 min.", "BoltzTraP2, band interpolation and Boltzmann transport, 4 runs (11 atoms, 6 bands): from 12 s (906 irreducible k-points) to 48 s (2,477 irreducible k-points) on 4 vCPUs (AMD EPYC), summing to 92 s.", "Together these used 33 vCPU-minutes."]}}